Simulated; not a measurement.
{"material": "amorphous Ge₄₁Si₂₅Se₂₉S₅", "family": "infrared chalcogenide glasses", "design": {"base": "Ge", "second": "Se", "second_percent": 29, "third": "Si", "third_percent": 25, "fourth": "S", "fourth_percent": 5}, "nominal_atomic_percent": {"Ge": 41.0, "S": 5.0, "Se": 29.0, "Si": 25.0}, "method": "One cell of this glass, which learned potentials quenched from the melt and DFT then relaxed. One cell's values scatter about the glass's. The melts were cooled under a load, which was chosen to bring six trial glasses near their measured densities. So fast a quench leaves more disorder than a real glass has, and the composition may really crystallise or unmix. VASP then calculated the cells in r²SCAN+rVV10 at one k-point, without spin. A cell counts as relaxed if no force is over 0.15 eV/Å. A learned potential proposes how the ions follow a strain or a field, and directions in which it slides are pinned. That can leave one cell's modulus a fifth too high. The moduli are Voigt's averages, an upper bound. Neighbours are counted within 0.4 Å of the sum of their covalent radii but not across four-membered rings, and their means are over the atoms. The mean bond length averages each kind of bond's median. The formation energy is from the elements' crystals and molecules, whose runs had their own cutoff and k-meshes, with no correction. The electrons' responses are plain r²SCAN's. The spectrum is of independent electrons on a finer mesh, with the empty bands raised by HSE06's shift. Tauc's line is fitted where α is 100,000 to 400,000 per cm. The index is at 1550 nm, from that spectrum alone. The index leaves out the defects' absorption, below the Tauc gap or under 0.25 eV in r²SCAN. A nearly gapless cell's index can be a fifth from the others'.", "check_against_measurements": {"summary": "Against measurements on chalcogenide films and glasses, this method's mean error, and its root-mean-square error in a change, were: density 3% low and 4% (32 cases, and 1 with no value); Young's modulus 14% low and 20% (32 cases); index 7% high and 11% (18 cases); dielectric constant κ 4% high and 24% (8 cases, and 2 with no value); Tauc gap 22% low and 29% (27 cases). Over amorphous materials of all sorts, they were 1% high and 2% for 50 bond lengths, and 1% high and 13% for 53 coordination numbers. Between like materials the Tauc gap did no better than predicting no change. There were too few cases to judge dielectric constant κ. No formation energy or thermal conductivity was compared.", "properties": {"density": {"bar": "met", "least_change_taken_as_resolved": "10%"}, "Young's modulus": {"bar": "missed, with an error in a change of 20%, against a bar of 13% and 44% for predicting no change", "least_change_taken_as_resolved": "22%"}, "refractive index": {"bar": "missed, with an error in a change of 11%, against a bar of 3.5% and 22% for predicting no change", "least_change_taken_as_resolved": "13%"}, "mean bond length": {"bar": "missed, with an error in a change of 2.7% among films, against a bar of 2% and 22% for predicting no change", "least_change_taken_as_resolved": "4%"}, "mean coordination number": {"bar": "missed, with an error in a change of 13% (15% among films), against a bar of 10% and 69% for predicting no change", "least_change_taken_as_resolved": "17%"}}, "failed": {"Tauc gap, between like materials": "an error in a change of 29%, against a bar of 9% and 24% for predicting no change"}}, "atoms_in_the_cell": {"Ge": 41, "S": 5, "Se": 29, "Si": 25}, "density_g_per_cm3": 4.19, "youngs_modulus_gpa": 57.818, "mean_coordination": 3.34, "mean_bond_length_angstrom": 2.399, "formation_energy_ev_per_atom": -0.091, "refractive_index": 3.509, "tauc_gap_ev": 1.053, "bulk_modulus_gpa": 39.474, "shear_modulus_gpa": 23.019, "hse06_gap_between_levels_at_gamma_ev": 0.347, "failures": ["It gave no response to a field. Its gap in r²SCAN is under 0.25 eV, which is too narrow for a finite field."], "structure_from_the_learned_potential": {"cubic_cell_side_angstrom": 13.477, "positions_angstrom": {"Ge": [[7.026, 2.332, 9.699], [4.034, 4.278, 7.944], [2.317, 9.296, 8.959], [4.619, 7.046, 11.804], [8.708, 11.146, 12.262], [0.75, 7.456, 3.408], [7.679, 9.239, 11.111], [4.275, 12.695, 9.425], [11.847, 5.373, 8.105], [6.476, 0.027, 10.35], [9.693, 7.025, 4.733], [0.041, 8.168, 5.78], [10.111, 6.416, 2.376], [2.249, 7.216, 12.389], [4.148, 2.948, 0.783], [5.275, 9.403, 11.481], [7.411, 5.975, 4.859], [10.738, 1.307, 7.432], [2.861, 13.326, 7.204], [6.238, 4.071, 11.246], [5.97, 6.861, 8.168], [4.538, 7.078, 2.383], [6.486, 5.819, 12.972], [9.945, 7.95, 0.351], [7.124, 13.038, 12.666], [4.546, 10.19, 9.271], [4.889, 5.582, 9.878], [9.542, 5.845, 10.653], [2.262, 7.706, 1.415], [4.067, 6.352, 6.626], [1.918, 7.404, 7.373], [5.581, 4.917, 1.61], [6.787, 1.282, 6.152], [7.348, 5.098, 7.143], [8.266, 12.301, 9.191], [8.026, 9.914, 8.76], [0.893, 5.393, 8.664], [0.702, 0.164, 3.501], [8.656, 13.437, 7.076], [1.462, 11.258, 7.663], [9.445, 4.653, 8.445]], "S": [[11.497, 7.071, 9.782], [11.679, 11.779, 6.098], [3.054, 12.612, 11.396], [13.444, 2.232, 6.199], [7.036, 12.189, 2.484]], "Se": [[10.206, 13.252, 3.215], [12.911, 10.616, 2.117], [0.285, 13.045, 8.849], [10.057, 3.014, 5.721], [13.124, 11.819, 12.25], [2.987, 10.654, 3.351], [9.704, 10.29, 0.78], [9.469, 2.421, 9.392], [12.494, 5.912, 2.274], [1.356, 9.097, 11.175], [10.132, 9.253, 4.009], [10.968, 4.478, 12.064], [0.652, 1.889, 11.431], [4.395, 2.688, 11.896], [8.184, 11.614, 5.626], [5.587, 9.39, 5.442], [1.564, 5.352, 4.385], [12.035, 2.008, 0.826], [4.997, 13.084, 5.593], [9.285, 4.214, 1.927], [1.872, 3.747, 1.046], [1.977, 3.27, 8.443], [6.129, 8.745, 1.55], [10.004, 9.017, 7.747], [3.366, 2.754, 4.71], [8.243, 1.403, 0.252], [0.968, 5.356, 11.281], [12.236, 8.003, 12.997], [10.133, 12.286, 10.684]], "Si": [[1.774, 0.138, 1.381], [1.707, 1.274, 5.377], [12.051, 2.8, 4.627], [12.793, 4.986, 4.397], [0.797, 11.301, 3.811], [8.174, 0.55, 2.394], [4.737, 1.148, 3.809], [6.95, 2.003, 3.825], [0.96, 11.537, 0.621], [12.026, 1.162, 2.954], [4.056, 0.591, 1.638], [1.037, 13.152, 11.007], [6.093, 3.067, 7.598], [8.335, 7.226, 12.201], [5.607, 12.433, 0.87], [6.061, 9.161, 7.705], [12.321, 6.213, 11.624], [11.782, 6.468, 5.933], [0.776, 1.899, 0.254], [2.693, 10.033, 1.106], [5.283, 7.194, 4.738], [4.871, 10.242, 0.277], [7.323, 4.261, 3.154], [10.043, 10.411, 5.952], [13.46, 10.571, 5.887]]}}, "structure_relaxed_by_dft": {"cubic_cell_side_angstrom": 13.443, "positions_angstrom": {"Ge": [[6.99, 2.323, 9.756], [3.932, 4.317, 7.955], [2.329, 9.288, 8.868], [4.635, 7.034, 11.783], [8.747, 11.154, 12.246], [0.69, 7.448, 3.384], [7.677, 9.248, 11.114], [4.23, 12.718, 9.4], [11.85, 4.557, 7.635], [6.424, 0.007, 10.368], [9.657, 6.945, 4.725], [13.42, 8.084, 5.823], [10.117, 6.397, 2.353], [2.259, 7.282, 12.288], [4.136, 2.956, 0.766], [5.261, 9.399, 11.451], [7.386, 5.89, 4.896], [10.721, 1.405, 7.478], [2.854, 13.358, 7.084], [6.231, 4.081, 11.262], [5.911, 6.863, 8.111], [4.527, 7.061, 2.368], [6.508, 5.842, 12.98], [10.026, 7.973, 0.35], [7.117, 12.989, 12.658], [4.545, 10.199, 9.218], [4.899, 5.589, 9.863], [9.677, 5.999, 10.588], [2.23, 7.533, 1.354], [3.975, 6.379, 6.612], [1.823, 7.372, 7.396], [5.576, 4.883, 1.649], [6.741, 1.334, 6.206], [7.35, 5.084, 7.214], [8.259, 12.306, 9.186], [8.04, 9.914, 8.747], [0.63, 5.445, 8.668], [0.706, 0.116, 3.446], [8.649, 0.053, 7.112], [1.507, 11.246, 7.58], [9.49, 4.778, 8.473]], "S": [[11.44, 7.367, 10.033], [11.645, 11.781, 5.998], [3.062, 12.555, 11.407], [13.415, 2.143, 6.108], [6.984, 12.125, 2.518]], "Se": [[10.2, 13.112, 3.056], [12.856, 10.579, 2.137], [0.278, 12.972, 8.838], [9.982, 2.975, 5.608], [13.07, 11.765, 12.279], [2.974, 10.52, 3.399], [9.716, 10.309, 0.805], [9.402, 2.527, 9.455], [12.48, 5.819, 2.199], [1.331, 9.15, 11.026], [9.999, 9.204, 4.021], [11.006, 4.599, 12.063], [0.7, 1.849, 11.367], [4.221, 2.886, 11.821], [8.161, 11.653, 5.654], [5.737, 9.323, 5.359], [1.512, 5.333, 4.443], [11.988, 1.927, 0.737], [4.998, 13.064, 5.558], [9.291, 4.176, 1.917], [1.832, 3.683, 1.088], [1.849, 3.357, 8.366], [6.171, 8.728, 1.526], [10.064, 9.063, 7.773], [3.405, 2.81, 4.578], [8.078, 1.471, 0.306], [0.989, 5.429, 11.275], [12.419, 8.01, 13.272], [10.158, 12.297, 10.64]], "Si": [[1.792, 0.073, 1.33], [1.735, 1.307, 5.231], [12.007, 2.738, 4.563], [12.714, 4.934, 4.323], [0.791, 11.211, 3.84], [8.141, 0.519, 2.418], [4.751, 1.154, 3.754], [6.97, 1.983, 3.862], [0.98, 11.421, 0.629], [11.986, 1.114, 2.875], [4.058, 0.584, 1.59], [1.042, 13.061, 10.988], [6.007, 3.091, 7.686], [8.38, 7.229, 12.168], [5.589, 12.369, 0.883], [6.096, 9.153, 7.659], [12.338, 6.393, 11.681], [11.697, 6.316, 5.931], [0.77, 1.846, 0.222], [2.676, 9.885, 1.132], [5.26, 7.116, 4.721], [4.849, 10.182, 0.294], [7.343, 4.206, 3.16], [10.006, 10.409, 5.944], [13.373, 10.496, 5.911]]}}, "run_times": ["melt and quench on a learned NEP in LAMMPS, and an anneal on PET-MAD-S 1.6, 6 runs (100 atoms): 928 to 1,467 s each on 4 vCPUs (AMD EPYC, Intel Xeon).", "r²SCAN+rVV10 relaxation in VASP, 6 runs (100 atoms): 349 to 1,854 s each on 16 vCPUs (AMD EPYC).", "r²SCAN response to a field in VASP, 3 runs (100 atoms): 1,053 to 2,413 s each on 16 vCPUs (AMD EPYC, Intel Xeon).", "r²SCAN+rVV10 force constants in VASP, 3 runs (100 atoms): 621 to 659 s each on 16 vCPUs (AMD EPYC).", "r²SCAN+rVV10 elastic constants in VASP, 6 runs (100 atoms): 591 to 1,026 s each on 16 vCPUs (AMD EPYC, Intel Xeon).", "HSE06 levels in VASP, 4 runs (100 atoms): 116 to 232 s each on 16 vCPUs (AMD EPYC).", "r²SCAN optical spectrum in VASP, 4 runs (100 atoms): 355 to 724 s each on 16 vCPUs (AMD EPYC).", "r²SCAN response to a field in VASP, with no result: 179 s on 16 vCPUs (Intel Xeon)."]}